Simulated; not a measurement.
{"formula": "Tl2Hg3Te4", "space_group": "C2/c", "property": "the gap and the moments in a hybrid functional", "method": {"name": "a hybrid functional, starting from the crystal as relaxed in r²SCAN+rVV10", "program": "dft", "settings": {"hybrid": "r2SCAN0"}, "run_in": "r²SCAN0", "as_run": ["The DFT code calculated the crystal as relaxed in r²SCAN+rVV10, with no atom moved, in r²SCAN0, which has 25% exact exchange at every range, with the rest of exchange and correlation from r²SCAN."], "in_general": "Bands and any moments are made self-consistent in the hybrid from the ground state's magnetic order, with atoms held and without spin–orbit coupling. The less a crystal screens, the more exact exchange it needs. In our tests against 125 nonmagnetic solids' measured gaps, HSE06 was mostly nearer where PBE0 gave under 5 eV, which averaged 0.5 too wide. PBE0 was nearer above. Beyond 6.5 eV both fell short. The DFT code gives the levels and the moments, and our own scripts find the band edges among them.", "caveats": ["Spin–orbit coupling, which is left out, may narrow this gap. In our tests on 202 insulators with thallium, pooled over methods from PBE and r²SCAN to hybrids and G₀W₀, it took 0.15 eV off the gap in the median, and up to 1.0."]}, "notes": ["The DFT code calculated the crystal as relaxed in r²SCAN+rVV10, with no atom moved, in r²SCAN0, which has 25% exact exchange at every range, with the rest of exchange and correlation from r²SCAN."], "values": {"band_gap_by_r²SCAN0_in_eV": 2.13}, "structure": {"cell": {"a": 12.718, "b": 7.432, "c": 13.809, "beta": 117.38}, "sites": [["Tl", "8f", 0.1561, 0.0887, 0.0424], ["Hg", "4e", 0, 0.1399, 0.25], ["Hg", "8f", 0.0571, 0.3749, 0.6521], ["Te", "8f", 0.1064, 0.3658, 0.4368], ["Te", "8f", 0.1872, 0.0964, 0.7698]], "relaxed_in": "r²SCAN+rVV10", "starting_structure": "a measured one from the Crystallography Open Database"}, "notes_on_the_results": {"notes": ["Band gap (r²SCAN0): 2.13 eV, direct, at Γ. Spin–orbit coupling, which is left out, may narrow this gap. In our tests on 202 insulators with thallium, pooled over methods from PBE and r²SCAN to hybrids and G₀W₀, it took 0.15 eV off the gap in the median, and up to 1.0. r²SCAN+rVV10's own gap is 0.96 eV, and direct."]}, "run_times": {"this_calculation": ["r²SCAN0 single point (18 atoms, 30 k-points): 32 s on 32 vCPUs (AMD EPYC).", "r²SCAN0 single point with band energies (18 atoms, 30 k-points, bands at 8 k-points): 58 s on 32 vCPUs (AMD EPYC).", "Together these used 48 vCPU-minutes."]}}